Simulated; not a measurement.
{"formula": "KPb", "space_group": "I4_1/acd", "property": "dielectric response", "method": {"name": "r²SCAN perturbation theory, at 0 K", "program": "dft", "known_error": "In our tests against measurements, in r²SCAN, electronic permittivities of main-group and closed-shell compounds were typically 4% too high (65 crystals), and static ones under 20 were 4% off (85, mostly measured at room temperature)."}, "notes": ["In our tests on crystals that have gaps under 1.5 eV and no Pb or Bi, the electronic permittivity was up to 40% off.", "The indices and the reflectance, at normal incidence, hold well below the gap and above the vibrations, and the polarisability is by Clausius and Mossotti's relation. A single permittivity is a mean over directions, and the single index and the reflectance follow from the mean electronic permittivity. The principal indices are listed lowest first, and the birefringence is their spread.", "Tensors have x along a and y in the plane of a and b, and a Born tensor is that of the atom at its site's listed position, with a row for each direction of the field. An element's sites are numbered in the structure's order.", "The listed frequencies are harmonic, at Γ and transverse, with each degenerate set given once. Stability away from Γ wasn't calculated."], "caution": "Some of these results are doubtful; see the notes after them.", "structure": {"origin_choice": 2, "cell": {"a": 11.614, "c": 19.024}, "sites": [["K", "16e", 0.1315, 0, 0.25], ["K", "16f", 0.1234, 0.3734, 0.125], ["Pb", "32g", 0.063, 0.1317, 0.4332]], "relaxed_in": "r²SCAN", "starting_structure": "a measured one from the Crystallography Open Database"}, "values": {"static_permittivity": 16.7, "electronic_permittivity": 11.6, "ionic_permittivity": 5.16, "refractive_index": 3.4, "principal_refractive_indices": [3.365, 3.365, 3.479], "birefringence": 0.115, "reflectance_below_the_gap": 0.298, "electronic_polarisability_Å3_per_formula_unit": 14.9, "static_permittivity_tensor": [[16.8, 0, 0], [0, 16.8, 0], [0, 0, 16.6]], "electronic_permittivity_tensor": [[11.3, 0, 0], [0, 11.3, 0], [0, 0, 12.1]], "born_charges_e": [{"site": "K1", "mean": 1.18, "tensor": [[1.22, 0, 0], [0, 1.37, 0.39], [0, 0.42, 0.96]]}, {"site": "K2", "mean": 1.16, "tensor": [[1.05, -0.31, -0.11], [-0.31, 1.05, 0.11], [0.02, -0.02, 1.38]]}, {"site": "Pb", "mean": -1.17, "tensor": [[-1.09, 0.91, -0.88], [0.71, -1.25, 0.49], [-0.78, 0.53, -1.17]]}], "infrared_active_frequencies_cm-1": [24, 30, 33, 58, 62, 66, 72, 81, 84, 84, 90, 96, 97, 101, 102, 107, 113], "permittivity_that_each_adds": [0.07, 0.29, 0.04, 0.28, 0.28, 0.07, 2.1, 0.06, 0.91, 0.0, 0.43, 0.12, 0.2, 0.04, 0.02, 0.0, 0.25], "other_optical_frequencies_cm-1": [24, 28, 30, 31, 31, 32, 32, 33, 33, 34, 35, 60, 61, 64, 64, 64, 64, 67, 68, 70, 71, 74, 74, 76, 76, 77, 79, 82, 83, 84, 89, 89, 90, 91, 94, 95, 96, 98, 98, 102, 105, 106, 107, 110, 112, 112, 112, 115, 116, 129, 130, 133, 134], "highest_polar_longitudinal_frequency_cm-1": 116}, "ground_state": {"method": "r²SCAN", "program": "dft", "energy_above_hull_meV_per_atom": 0, "magnetic_order": "none"}, "notes_on_the_results": {"notes": ["The k-mesh may be coarse for the vibrations. It wasn't refined further, since a small error in their forces would change the static permittivity by under 4%.", "The least direct gap is only 0.91 eV in r²SCAN, whose gaps are usually too narrow, and spin–orbit coupling is left out, so the electronic permittivity and the figures that follow from it may be far off.", "Of the 5.16 that the ions add to the mean permittivity, 2.10 comes from the vibration at 72 cm⁻¹ (kinetic energy 86% K and 14% Pb), 0.91 from that at 84 cm⁻¹ (52% Pb and 48% K) and 0.43 from that at 90 cm⁻¹ (87% Pb and 13% K). The lowest vibration that adds 0.1 or more is at 30 cm⁻¹ (96% Pb), and adds 0.29. The polar vibrations' mean frequency, weighted by what each adds and taken over inverse squares, is 65 cm⁻¹. That leaves out those under 30 cm⁻¹, which together add only 0.07.", "The lowest optical vibration's kinetic energy is 96% Pb, and the highest one's 75% Pb and 25% K.", "The structure's symmetry forbids piezoelectricity.", "The remaining notes are on the crystal's structure and ground state.", "Spin–orbit coupling narrows the gap in r²SCAN little, if at all. In our tests on such compounds of Pb, Bi or Po, that gap was typically 20 to 30% narrower than HSE06's, which may itself be too wide."]}, "run_times": {"this_property": ["r²SCAN DFPT Γ-point phonons, permittivity and Born charges with their ground state (32 atoms, 16 k-points, further k-points of its own for the field's response): 6.3 min on 16 vCPUs (Intel Xeon)."]}}